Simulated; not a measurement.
{"formula": "AgCuZnSnTe4", "space_group": "I-4", "property": "point defect", "of": {"defect": "Ag vacancy"}, "method": {"name": "r²SCAN+rVV10 supercell at one k-point, searched from several starting structures in PBEsol, corrected for its size, and set against HSE06's band edges", "program": "VASP 6.6.1, with our DFT code for the band edges and the permittivity, and pydefect 0.10.1 for the correction", "known_error": "This sort of defect wasn't checked systematically, but donors' levels deeper than 0.1 eV were 0.4 eV from measured ones on average, and anion vacancies' 0.6 eV; formation energies were 0.5 eV off for Schottky and Frenkel pairs, nearly all in halides, and a like calculation of neutral oxygen vacancies was 0.8 eV off; those tests had no host whose gap r²SCAN closes."}, "notes": ["Charges from +1 to −1 were calculated, in a supercell of 48 atoms whose images lie 11.6 Å apart. There, at one mean-value k-point, away from Γ, VASP relaxed six defect structures with PBEsol, and then, with r²SCAN+rVV10, the best at each charge that the defect held. A relaxation stops, often at its first step in the second functional, once it is predicted to gain under 4 meV more in the first or 8 meV in the second, and that gain is counted. One that runs out of steps may have up to 50 meV left. The size correction (after Kumagai and Oba) uses a static permittivity of 10.8 to 11.4 by axis, from our DFT code's perturbation theory with r²SCAN. That functional gives this crystal next to no gap, so the permittivity is a rough one, from a coarse k-mesh that avoids the points of high symmetry, and with the response to a field in HSE06.", "The remaining notes are on the crystal's structure and ground state.", "r²SCAN+rVV10 puts Cu's and Ag's filled d levels too high, so such a compound's gap is typically 0.6 to 1.1 eV too narrow, and can close."], "caution": "Some of these results are doubtful; see the notes after them.", "values": {"host_band_gap_eV": 0.44, "stable_charges": [0, -1], "transition_levels": [{"charges": "0/-1", "above_valence_band_eV": 0.06, "below_conduction_band_eV": 0.38, "kind": "shallow acceptor"}], "formation_energy_with_fermi_level_at_valence_band_top_eV": {"0": 0.46, "-1": 0.52}, "formation_energy_with_fermi_level_in_mid_gap_eV": 0.3, "growth_for_these_energies": {"favours_the_defect": "most", "chemical_potentials_from_elements_at_0_K_eV": {"Ag": -0.12}, "in_equilibrium_with": ["the phases into which the crystal would decompose, in its place", "elemental Te", "solid Ag₂Te from the Materials Project"]}}, "structure": {"cell": {"a": 6.198, "c": 12.423}, "sites": [["Ag", "2a", 0, 0, 0], ["Cu", "2b", 0, 0, 0.5], ["Zn", "2c", 0, 0.5, 0.25], ["Sn", "2d", 0, 0.5, 0.75], ["Te", "8g", 0.2263, 0.2468, 0.3807]], "relaxed_in": "r²SCAN+rVV10", "starting_structure": "a calculated one from the Open Quantum Materials Database"}, "ground_state": {"method": "r²SCAN+rVV10", "program": "our DFT code", "energy_above_hull_meV_per_atom": 26, "magnetic_order": "none"}, "notes_on_the_results": {"notes": ["Aligned by the mean electrostatic potential, HSE06's valence-band top lies 0.34 eV below r²SCAN+rVV10's, and its conduction-band bottom 0.12 eV above r²SCAN+rVV10's, whose bands overlap by 0.03 eV with the supercell's settings. Since its bands meet or nearly do, r²SCAN+rVV10's edges needn't be the same states as HSE06's, so whatever rests on them is rough. Spin–orbit coupling is left out, and may narrow that gap by up to a few tenths of an eV. Unless it is said below, a deep level stays put while those edges move, so its depth changes by that edge's shift.", "The level (0/−1) is shallow: no deeper state of its hole was found by a search that began in PBEsol, and a hydrogen-like model with a calculated band mass of 0.54 free-electron masses binds it by roughly 0.059 eV.", "At a charge of −1, its 4 nearest Te (at first 2.75 Å away) move about 0.25 Å inwards.", "These energies put the crystal 26 meV per atom above its competing phases of other formulas, which is within the functional's error, so it is taken as level with them, which narrows the chemical potentials' range or fixes them.", "With so narrow a gap in r²SCAN the bands are far from parabolic, so the band mass is rough, and so is a shallow level's depth."]}, "run_times": {"this_property": ["Our DFT code, r²SCAN single point, 2 runs (8 atoms): 9 s (36 k-points) and 49 s (432 k-points) on 4 vCPUs (Intel Xeon).", "Our DFT code, r²SCAN single point with band energies, 3 runs (8 atoms): from 30 s (75 k-points, bands at 4 k-points) to 54 s (200 k-points, bands at 143 k-points) on 4 vCPUs, summing to 1.9 min.", "Our DFT code, r²SCAN single point with band energies (8 atoms, 200 k-points, bands at 476 k-points): 4 s on one H100 GPU.", "Our DFT code, HSE06 single point with band energies, 2 runs (8 atoms, 75 k-points): 65 s (bands at 3 k-points) and 1.9 min (bands at 2 k-points) on 16 vCPUs (AMD EPYC).", "Our DFT code, HSE06 single point (8 atoms, 75 k-points): 60 s on 16 vCPUs (Intel Xeon 6975P-C).", "Our DFT code, r²SCAN DFPT permittivity and Born charges with their ground state, stopped by an error (8 atoms, 32 k-points): 11 s on 16 vCPUs (AMD EPYC).", "Our DFT code, HSE06 DFPT permittivity and Born charges with their ground state (8 atoms, 32 k-points): 26 min on 16 vCPUs (Intel Xeon 6975P-C).", "Our DFT code, r²SCAN DFPT Γ-point phonons with their ground state (8 atoms, 32 k-points): 63 min on 4 vCPUs (Intel Xeon 6975P-C).", "pydefect, finite-size charge corrections, 5 runs: 2 to 3 s each on 4 vCPUs, summing to 14 s.", "Its runs, timed or not, include those on the perfect crystal, and any on an element, but not those behind its hull of competing phases."]}}